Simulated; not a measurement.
{"formula": "Na3TlF6", "space_group": "R-3", "property": "band gap", "method": {"name": "HSE06, without phonons or spin–orbit coupling, but for the values that name the coupling", "program": "dft"}, "notes": ["The change that spin–orbit coupling makes to the gap is from HSE06 made self-consistent with it.", "Coordinates of k are in the reciprocal axes of the conventional cell."], "values": {"band_gap_eV": 5.59, "gap_type": "indirect", "valence_top_at": "zone-boundary point k = (0.5, 0, 0.5)", "conduction_bottom_at": "Γ", "least_direct_gap_eV": 5.64, "least_direct_gap_at": "Γ", "band_gap_with_spin_orbit_eV": 5.57, "least_direct_gap_with_spin_orbit_eV": 5.61}, "structure": {"cell": {"a": 5.757, "c": 15.432}, "sites": [["Na", "3a", 0, 0, 0], ["Na", "6c", 0, 0, 0.2948], ["Tl", "3b", 0, 0, 0.5], ["F", "18f", 0.0319, 0.3892, 0.2569]], "relaxed_in": "r²SCAN", "starting_structure": "a calculated one from the Open Quantum Materials Database"}, "ground_state": {"method": "r²SCAN", "program": "dft", "energy_above_hull_meV_per_atom": 13, "band_gap_eV": 4.29, "band_gap_with_spin_orbit_eV": 4.28, "magnetic_order": "none"}, "notes_on_the_results": {"notes": ["The remaining notes are on the crystal's structure and ground state.", "Another structure of this formula, one built by analogy with a form of Na₃AlF₆, in space group P2_1/c, lies 6 meV per atom below the crystal."], "on_the_method": {"known_error": "In our tests on ten ionic halides to which it gave 4 to 6 eV, HSE06 was 1.1 to 2.6 eV narrower than the measured band gap."}}, "run_times": {"this_property": ["HSE06 single point with band energies, 2 runs (10 atoms): 5 s (3×3×3 k-mesh, bands at 1 k-point) and 7 s (50 k-points, bands at 3 k-points) on 16 vCPUs.", "HSE06+SOC single point with band energies (10 atoms, 3×3×3 k-mesh, bands at 1 k-point): 18 s on 16 vCPUs (AMD EPYC).", "Together these used 8.0 vCPU-minutes."]}}